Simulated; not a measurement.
{"formula": "V5Fe2", "space_group": "C2/m", "property": "Bader charges", "method": {"name": "r²SCAN, with Bader's analysis of the density", "program": "our DFT code", "known_error": "In our tests on over 100 crystals, our DFT code's and VASP's mean charges of an element differed by 0.01 e in the median, and by about 0.3 e at most, in perchlorates, where our DFT code's match a calculation with all the electrons."}, "notes": ["Sites are numbered by element in the order of the structure's list, and are given only where an element's atoms differ by 0.05 e or more.", "A Bader charge is not an oxidation state: in a salt it's usually smaller, and in an alloy it also counts how the atoms share the space.", "Our own script averages the atoms' charges, and gives any maximum of the density on a bond between two like atoms of a non-metal or metalloid to those atoms.", "Electrons between the atoms, as in an electride, count as an atom's unless the density has a maximum there.", "The remaining notes are on the crystal's structure and ground state.", "r²SCAN puts the magnetic metals Cr, Fe and Co too low in energy beside many of their compounds, so one that has been made can seem unstable, most of all where that element is among its competing phases.", "r²SCAN can give a metal moments that are too large, or that the real one lacks, and can choose the wrong order."], "values": {"mean_charges_e": {"V": 0.39, "Fe": -0.98}, "charges_of_unlike_sites_e": {"V1": 0.42, "V2": 0.46, "V3": 0.31}, "mean_basin_volumes_Å3": {"V": 11.7, "Fe": 15.1}}, "structure": {"cell": {"a": 9.273, "b": 2.961, "c": 6.538, "beta": 98.25}, "sites": [["V", "2a", 0, 0, 0], ["V", "4i", 0.1401, 0, 0.4289], ["V", "4i", 0.2846, 0, 0.8556], ["Fe", "4i", 0.4276, 0, 0.2869]], "relaxed_in": "r²SCAN", "starting_structure": "a calculated one from the Alexandria database"}, "ground_state": {"method": "r²SCAN", "program": "our DFT code", "energy_above_hull_meV_per_atom": 18, "magnetic_order": "antiferromagnetic"}, "run_times": {"this_property": ["Our DFT code, r²SCAN single point with Bader charges (14 atoms, 576 k-points, spin-polarised): 64 s on 16 vCPUs (AMD EPYC)."]}}